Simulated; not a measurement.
{"formula": "Sc2C", "space_group": "R-3m", "property": "magnetic ground state among collinear orders", "method": {"name": "r²SCAN", "program": "dft", "known_error": "On metals with no moment on V to Ni or in an f shell in our tests, it told rightly whether a magnet has a net moment or is an antiferromagnet in 4 of 7, gave moments to 7 of 18 that have no magnetic order, and made weak magnets' moments several times too large. Its competing phases and elements may have used one too. Put on one zero, their energies agreed within 0.13 meV per atom in nine of ten, but about one magnetic run in fifty ended in another state."}, "caution": "Some of these results are doubtful; see the notes after them.", "values": {"magnetic_order": "ferromagnetic", "kind_of_order_is_decided_in_this_method": false, "net_moment_μB_per_formula_unit": 0.17, "magnetisation_T": 0.037, "spin_polarisation_at_fermi_level_percent": -37, "list_of_orders": [{"order": "parallel spins", "energy_meV_per_magnetic_atom": 0}, {"order": "no moments", "energy_meV_per_magnetic_atom": 2.4}]}, "structure": {"cell": {"a": 3.333, "c": 16.594}, "sites": [["Sc", "6c", 0, 0, 0.2593], ["C", "3a", 0, 0, 0]], "relaxed_in": "r²SCAN", "starting_structure": "a calculated one from the Open Quantum Materials Database"}, "ground_state": {"method": "r²SCAN", "program": "dft", "energy_above_hull_meV_per_atom": 0}, "notes_on_the_results": {"notes": ["By their coarse meshes of k-points, the list's energies can be several meV off.", "The polarisation is averaged over about 0.1 eV, and is negative since it favours the minority spin.", "Learned potentials relaxed some other structures of this formula and put them higher, and DFT didn't calculate them, so one may still be lower.", "The magnetic order is undecided, since the lowest states are too close to rank with confidence. The values are for one of them. The moment lies between the atoms. DFT often gives a metal weak moments that the real one lacks, so this one's may not be real.", "This is the lowest state found from seven collinear starts. The list's distances and energies, per Sc, are from rougher runs with fewer k-points, on the structure relaxed from parallel spins. With the two compared states relaxed and with the full k-points, the best other state lies 2.1 meV per Sc higher. Most of the moment lies outside the spheres of the atoms that count as magnetic, so these energies aren't couplings between those atoms' spins."]}}